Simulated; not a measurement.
{"formula": "Zr3Ta4", "space_group": "I4/mmm", "property": "Bader charges", "method": {"name": "r²SCAN, with Bader's analysis of the density", "program": "our DFT code", "known_error": "In our tests on over 100 crystals, our DFT code's and VASP's mean charges of an element differed by 0.01 e in the median, and by about 0.3 e at most, in perchlorates, where our DFT code's match a calculation with all the electrons."}, "notes": ["Sites are numbered by element in the order of the structure's list, and are given only where an element's atoms differ by 0.05 e or more.", "A Bader charge is not an oxidation state: in a salt it's usually smaller, and in an alloy it also counts how the atoms share the space.", "Our own script averages the atoms' charges, and gives any maximum of the density on a bond between two like atoms of a non-metal or metalloid to those atoms.", "Electrons between the atoms, as in an electride, count as an atom's unless the density has a maximum there.", "The values leave out spin–orbit coupling."], "structure": {"cell": {"a": 3.382, "c": 24.756}, "sites": [["Zr", "2a", 0, 0, 0], ["Zr", "4e", 0, 0, 0.2924], ["Ta", "4e", 0, 0, 0.1334], ["Ta", "4e", 0, 0, 0.4241]], "relaxed_in": "r²SCAN", "starting_structure": "a calculated one from the Alexandria database"}, "values": {"mean_charges_e": {"Zr": 0.67, "Ta": -0.5}, "charges_of_unlike_sites_e": {"Zr1": 0.93, "Zr2": 0.53, "Ta1": -0.53, "Ta2": -0.47}, "mean_basin_volumes_Å3": {"Zr": 18.6, "Ta": 21.4}}, "ground_state": {"method": "r²SCAN", "program": "our DFT code", "energy_above_hull_meV_per_atom": 107, "magnetic_order": "none"}, "run_times": {"this_property": ["Our DFT code, r²SCAN single point with Bader charges (7 atoms, 675 k-points): 16 s on 4 vCPUs (AMD EPYC)."]}}